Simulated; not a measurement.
{"formula": "SrBiTaO6", "space_group": "P-31c", "property": "Bader charges", "method": {"name": "r²SCAN, with Bader's analysis of the density", "program": "our DFT code", "known_error": "In our tests on over 100 crystals, our DFT code's and VASP's mean charges of an element differed by 0.01 e in the median, and by about 0.3 e at most, in perchlorates, where our DFT code's match a calculation with all the electrons."}, "notes": ["A Bader charge is not an oxidation state: in a salt it's usually smaller, and in an alloy it also counts how the atoms share the space.", "Our own script averages the atoms' charges, and gives any maximum of the density on a bond between two like atoms of a non-metal or metalloid to those atoms.", "The values leave out spin–orbit coupling.", "The remaining notes are on the crystal's structure and ground state.", "The gap in r²SCAN is typically 20 to 30% too narrow, by our tests."], "structure": {"cell": {"a": 5.475, "c": 10.594}, "sites": [["Sr", "2b", 0, 0, 0], ["Bi", "2c", "1/3", "2/3", 0.25], ["Ta", "2d", "2/3", "1/3", 0.25], ["O", "12i", 0.0145, 0.386, 0.6438]], "relaxed_in": "r²SCAN", "starting_structure": "a calculated one from the Alexandria database"}, "values": {"mean_charges_e": {"Sr": 1.72, "Bi": 2.62, "Ta": 3.01, "O": -1.22}, "mean_basin_volumes_Å3": {"Sr": 18.1, "Bi": 12.8, "Ta": 9.1, "O": 16.3}}, "ground_state": {"method": "r²SCAN", "program": "our DFT code", "energy_above_hull_meV_per_atom": 80, "magnetic_order": "none"}, "run_times": {"this_property": ["Our DFT code, r²SCAN single point with Bader charges (18 atoms, 196 k-points): 22 s on 4 vCPUs (AMD EPYC)."]}}